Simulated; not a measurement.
{"formula": "SrMn(AsO4)2", "space_group": "C2/m", "property": "effective masses", "method": {"name": "r²SCAN+U without spin–orbit coupling or phonons, as the bare bands' conductivity masses, averaged over each edge's carriers at 300 K", "program": "The DFT code and BoltzTraP2 26.3.1"}, "notes": ["A carrier's mass is the harmonic mean over directions.", "The distance to the next band is the least at one k-point, among the states within 0.1 eV of the edge.", "The masses are averaged over magnetic domains.", "The moments are held in their order, which a real crystal may have lost at 300 K. Another order, even of nearly the same energy, can halve or double a heavy mass.", "Values are capped at 50 mₑ. A heavier mass is only rough, and the interpolation's noise can make it far too light.", "These masses can depend strongly on the U, and with the same U two codes differed by a quarter in one of our tests. Real carriers in such a crystal may hop as small polarons, which are left out.", "The remaining notes are on the crystal's structure and ground state.", "In our tests on oxides, the gap in r²SCAN with a U missed measured ones by 0.5 eV on average, and was about as often too wide as too narrow.", "r²SCAN+U can choose the wrong magnetic order, or give one to a crystal that really has none."], "caution": "Some of these results are doubtful; see the notes after them.", "structure": {"cell": {"a": 8.001, "b": 5.353, "c": 7.369, "beta": 93.81}, "sites": [["Sr", "2a", 0, 0, 0], ["Mn", "2c", 0, 0, 0.5], ["As", "4i", 0.3694, 0, 0.7036], ["O", "4i", 0.2325, 0, 0.5203], ["O", "4i", 0.3058, 0, 0.9128], ["O", "8j", 0.0046, 0.2423, 0.3104]], "relaxed_in": "r²SCAN+U (U = 1.7 eV on Mn)", "starting_structure": "a calculated one from the Alexandria database"}, "values": {"electron_mass_mₑ": 20, "electron_masses_by_direction_mₑ": {"along b": 13, "along [10−1]": 14, "at 3° from [101]": "over 50"}, "electron_density_of_states_mass_mₑ": 18, "effective_density_of_conduction_states_at_300_K_per_cm3": 1.9e+21, "distance_to_the_next_conduction_band_of_its_spin_eV": 0.11, "hole_mass_mₑ": 4.9, "hole_masses_by_direction_mₑ": {"along b": 2.6, "at 17° from [10−1]": 6.3, "at 21° from [101]": 17}, "hole_density_of_states_mass_mₑ": 7.3, "effective_density_of_valence_states_at_300_K_per_cm3": 5e+20, "distance_to_the_next_valence_band_of_its_spin_eV": 0.05}, "ground_state": {"method": "r²SCAN+U", "program": "dft", "energy_above_hull_meV_per_atom": 32, "magnetic_order": "antiferromagnetic"}, "notes_on_the_results": {"notes": ["Electrons: 13.1 mₑ along b, 13.7 along [10−1] and 310 at 3° from [101], with a harmonic mean of 19.6. Their density-of-states mass, with all bands and valleys, is 17.8 mₑ. At the edge's own wavevector, the next band of its spin lies 0.30 eV higher. Among the states within 0.1 eV of the edge, that vertical distance falls to about 0.11 eV.", "The magnetic cell is twice as large as the crystal's primitive cell. That folds the bands, so the next band can be the same one, brought from another wavevector."], "on_the_method": {"known_error": "We have no test on magnets or on bands as narrow as its electrons' and holes', whose masses depend strongly on the functional and the U, and whose real carriers often hop as small polarons."}}, "run_times": {"this_property": ["r²SCAN+U single point with band energies, 6 runs (24 atoms, 128 k-points, spin-polarised): from 22 s (bands at 7 k-points) to 78 s (bands at 320 k-points) on 16 vCPUs (AMD EPYC), summing to 5.3 min.", "BoltzTraP2, band interpolation and Boltzmann transport (24 atoms, 12 bands, 369 irreducible k-points): 11 s on 4 vCPUs (AMD EPYC).", "Together these used 85 vCPU-minutes."]}}